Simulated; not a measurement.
{"formula": "Sc4ON", "space_group": "Imma", "property": "plasma frequency and Fermi velocity", "method": {"name": "r²SCAN", "program": "The DFT code and BoltzTraP2 26.3.1", "known_error": "In our tests on 28 metals, its plasma frequencies missed the measured ones by 13% in the median and were mostly too high, most of all in the magnets Fe and FeSn, at 1.7 and 2.6 times the measured."}, "notes": ["BoltzTraP2 interpolated the bands from 3375 irreducible k-points. The sums over the Fermi surface are at 300 K, without spin–orbit coupling. The plasma frequency is Drude's, unscreened. All electrons are taken to have one mean free path λ, which isn't calculated. Correlations that make electrons heavier are left out.", "These are the figures of the magnetic order that is given, and can change much with that order."], "caution": "The crystal's structure or ground state is in some doubt; see the notes after the results.", "structure": {"cell": {"a": 6.431, "b": 6.435, "c": 9.076}, "sites": [["Sc", "8h", 0, 0.0129, 0.2467], ["Sc", "8i", 0.2412, 0.25, 0.007], ["O", "4a", 0, 0, 0], ["N", "4c", 0.25, 0.25, 0.25]], "relaxed_in": "r²SCAN", "starting_structure": "a calculated one from the Alexandria database"}, "values": {"plasma_frequency_eV": 2.55, "rms_fermi_velocity_1e5_m_per_s": 2.42, "resistivity_times_mean_free_path_1e-16_ohm_m2": 21.1, "lowest_plasma_frequency_eV": 2.53, "highest_plasma_frequency_eV": 2.56, "resistivity_times_mean_free_path_along_best_axis_1e-16_ohm_m2": 20.7, "resistivity_times_mean_free_path_along_worst_axis_1e-16_ohm_m2": 21.4, "spin_polarisation_of_current_percent": 10}, "ground_state": {"method": "r²SCAN", "program": "dft", "energy_above_hull_meV_per_atom": 85, "magnetic_order": "ferromagnetic", "kind_of_order_is_decided_in_this_method": false}, "notes_on_the_results": {"notes": ["The plasma frequency is 2.56 eV along b, 2.55 along c and 2.53 along a, with a root mean square of 2.55.", "The resistivity times λ is 20.7 × 10⁻¹⁶ Ω m² along b, 21.0 along c and 21.4 along a, with a harmonic mean of 21.1.", "The mean plasma frequency is 1.89 eV for the majority spin and 1.71 eV for the minority spin, which add in squares. In these sums the two spins have 0.44 and 0.23 states per eV and atom, with root-mean-square velocities of 2.21 and 2.78 × 10⁵ m/s. With one relaxation time, the current's spin polarisation is 10%, in favour of the majority spin.", "The remaining notes are on the crystal's structure and ground state.", "The magnetic order is undecided, since a rougher run with opposed spins, which are slight within the atomic spheres, ended near or below parallel spins and wasn't followed up. DFT often gives a metal weak moments that the real one lacks, so this one's may not be real."]}, "run_times": {"this_property": ["r²SCAN single point with band energies, 11 runs (12 atoms, 8×8×8 k-mesh, spin-polarised): from 37 s (bands at 171 k-points) to 92 s (bands at 1,166 k-points) on 16 vCPUs (Intel Xeon), summing to 11 min.", "BoltzTraP2, band interpolation and Boltzmann transport, 4 runs (12 atoms, 12 bands): from 5 s (476 irreducible k-points) to 11 s (1,166 irreducible k-points) on 4 vCPUs, summing to 29 s.", "BoltzTraP2, band interpolation and Boltzmann transport (12 atoms, 12 bands, 3,375 irreducible k-points): 39 s on 32 vCPUs (Intel Xeon).", "Together these used 3.4 vCPU-hours."]}}